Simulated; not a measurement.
{"formula": "Ti4PtIn", "space_group": "C2/m", "property": "electric field gradients and quadrupole couplings", "method": {"name": "r²SCAN", "program": "dft", "known_error": "These runs use's own PAW data, which differ from the ground state's."}, "notes": ["The gradients are for atoms at rest. Vzz is the tensor's principal value of largest size. A coupling is the size of eQVzz/h, for the isotope's tabulated quadrupole moment Q (Stone, IAEA, INDC(NDS)-0833, 2021). A site's number counts its element's sites in the structure's order.", "Spin–orbit coupling is left out, which can move the gradients at and beside Pt and In. In our tests it moved some heavy elements' by next to nothing, and Bi's in Bi₂Se₃ by over half.", "We haven't compared a gradient at Pt with measurement, so the known error doesn't cover it."], "caution": "Some of these results are doubtful; see the notes after them.", "structure": {"cell": {"a": 10.312, "b": 3.248, "c": 6.431, "beta": 107.89}, "sites": [["Ti", "4i", 0.3289, 0, 0.6781], ["Ti", "4i", 0.336, 0, 0.152], ["Pt", "2a", 0, 0, 0], ["In", "2c", 0, 0, 0.5]], "relaxed_in": "r²SCAN", "starting_structure": "a calculated one from the Alexandria database"}, "values": {"sites": {"Ti1": {"Vzz_1e21_V_per_m2": 2.13, "asymmetry": 0.58, "isotope": "49Ti", "quadrupole_coupling_size_MHz": 12.7, "highest_NQR_line_MHz": 2.63}, "Ti2": {"Vzz_1e21_V_per_m2": 2.33, "asymmetry": 0.04, "isotope": "49Ti", "quadrupole_coupling_size_MHz": 13.9, "highest_NQR_line_MHz": 2.98}, "Pt": {"Vzz_1e21_V_per_m2": -17.4, "asymmetry": 0.69, "Vzz_axis": "at 57° to its shortest bond (to Ti)"}, "In": {"Vzz_1e21_V_per_m2": -9.31, "asymmetry": 0.62, "isotope": "115In", "quadrupole_coupling_size_MHz": 174, "highest_NQR_line_MHz": 28.0}}}, "ground_state": {"method": "r²SCAN", "program": "dft", "energy_above_hull_meV_per_atom": 102, "magnetic_order": "none"}, "notes_on_the_results": {"notes": ["By Löwdin's projections in the DFT code, Pt's d orbitals hold 8.92 electrons, and dxy + dx²−y² − (dxz + dyz)/2 − dz² is +0.07, with z along the axis of Vzz. These counts move charge from anions to cations, so they compare only between sites with like neighbours, and to about 0.03 electron. A positive imbalance makes Vzz more positive, but uneven p orbitals, which aren't counted, often outweigh it.", "The gradient at Pt is what is left of large parts that cancel.", "At Ti1, Ti2 and In, a coarser mesh of k-points may change the gradient by up to a quarter, or by 0.04 × 10²¹ V/m² where it is small."]}, "run_times": {"this_property": ["r²SCAN single point with electric field gradients (6 atoms, 3,888 k-points): 2.2 min on 4 vCPUs (Intel Xeon).", "r²SCAN single point with electric field gradients on a coarser k-mesh as a check (6 atoms, 1,920 k-points): 87 s on 4 vCPUs (Intel Xeon).", "r²SCAN single point (6 atoms, 972 k-points): 50 s on 4 vCPUs (Intel Xeon).", "Together these used 18 vCPU-minutes."]}}